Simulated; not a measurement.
{"formula": "TlGeSbO4", "space_group": "P2_1/m", "property": "effective masses", "method": {"name": "r²SCAN+rVV10 without spin–orbit coupling or phonons, as the bare bands' conductivity masses, averaged over each edge's carriers at 300 K", "program": "The DFT code and BoltzTraP2 26.3.1", "known_error": "In our tests against HSE06 with spin–orbit coupling, r²SCAN's mean masses were 8% off for the electrons of 12 semiconductors and 13% off for the holes of nine, which were mostly too light."}, "notes": ["The layers lie in the ab plane.", "By the lengths of its bonds it only just counts as layered, so the mass within its layers needn't be that of separate sheets.", "A carrier's mass is the harmonic mean over directions.", "The distance to the next band is the least at one k-point, among the states within 0.1 eV of the edge.", "Spin–orbit coupling on its heavy atoms can change the masses markedly.", "Coordinates of k are in the reciprocal axes of the conventional cell.", "The remaining notes are on the crystal's structure and ground state.", "The gap in r²SCAN+rVV10 is typically 20 to 30% too narrow, by our tests."], "caution": "The crystal's structure or ground state is in some doubt; see the notes after the results.", "structure": {"cell": {"a": 5.777, "b": 5.661, "c": 8.534, "beta": 121.47}, "sites": [["Tl", "2e", 0.0899, 0.25, -0.0689], ["Ge", "2e", 0.784, 0.25, 0.2734], ["Sb", "2e", 0.3722, 0.25, 0.6129], ["O", "2e", 1.005, 0.25, 0.1984], ["O", "2e", 0.9783, 0.25, 0.5197], ["O", "4f", 0.438, 0.5024, 0.7927]], "relaxed_in": "r²SCAN+rVV10", "starting_structure": "a calculated one from the Alexandria database"}, "values": {"electron_mass_mₑ": 0.84, "electron_masses_by_direction_mₑ": {"at 4° from the normal to the bc plane": 0.5, "along b": 0.87, "at 4° from c": 2.6}, "electron_mass_within_layers_mₑ": 0.76, "electron_density_of_states_mass_mₑ": 2.4, "effective_density_of_conduction_states_at_300_K_per_cm3": 9.1e+19, "conduction_bottom_at": "near k = (0.43, 0.26, −0.81)", "distance_to_the_next_conduction_band_eV": 0.25, "hole_mass_mₑ": 1.7, "hole_masses_by_direction_mₑ": {"along b": 0.82, "at 5° from c": 1.9, "at 5° from the normal to the bc plane": 26}, "hole_mass_within_layers_mₑ": 1.5, "hole_density_of_states_mass_mₑ": 5.6, "effective_density_of_valence_states_at_300_K_per_cm3": 3.3e+20, "valence_top_at": "near k = (0.48, 0.47, −0.47)", "distance_to_the_next_valence_band_eV": 0.0}, "ground_state": {"method": "r²SCAN+rVV10", "program": "dft", "energy_above_hull_meV_per_atom": 89, "magnetic_order": "none"}, "notes_on_the_results": {"notes": ["The remaining notes are on the crystal's structure and ground state.", "The crystal's relaxation moved far from the starting structure."]}, "run_times": {"this_property": ["r²SCAN+rVV10 single point with band energies, 6 runs (14 atoms, 36 k-points): from 6 s (bands at 282 k-points) to 18 s (bands at 241 k-points) on 16 vCPUs, summing to 62 s.", "r²SCAN+rVV10 single point with band energies (14 atoms, 36 k-points, bands at 2 k-points): 4 s on 4 vCPUs (AMD EPYC).", "BoltzTraP2, band interpolation and Boltzmann transport (14 atoms, 5 bands, 725 irreducible k-points): 24 s on 4 vCPUs (Intel Xeon).", "Together these used 18 vCPU-minutes."]}}